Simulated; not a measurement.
{"formula": "SrHfGe2O7", "space_group": "C2", "property": "effective masses", "method": {"name": "r²SCAN without spin–orbit coupling or phonons, as the bare bands' conductivity masses, averaged over each edge's carriers at 300 K", "program": "The DFT code and BoltzTraP2 26.3.1", "known_error": "We have no test on bands as narrow as its holes', whose masses depend strongly on the functional, and whose real carriers often hop as small polarons, while in our tests the electrons' masses of 12 semiconductors were 8% off HSE06's."}, "notes": ["A carrier's mass is the harmonic mean over directions.", "The distance to the next band is the least at one k-point, among the states within 0.1 eV of the edge.", "The remaining notes are on the crystal's structure and ground state.", "The gap in r²SCAN is typically 20 to 30% too narrow, by our tests."], "values": {"electron_mass_mₑ": 0.46, "electron_masses_by_direction_mₑ": {"along c": 0.43, "normal to the bc plane": 0.45, "along b": 0.49}, "electron_density_of_states_mass_mₑ": 0.45, "effective_density_of_conduction_states_at_300_K_per_cm3": 7.5e+18, "conduction_bottom_at": "Γ", "distance_to_the_next_conduction_band_eV": 1.54, "hole_mass_mₑ": 3.0, "hole_masses_by_direction_mₑ": {"at 5° from [10−1]": 1.4, "at 18° from [101]": 4.8, "along b": 10}, "hole_density_of_states_mass_mₑ": 3.9, "effective_density_of_valence_states_at_300_K_per_cm3": 2e+20, "valence_top_at": "Γ", "distance_to_the_next_valence_band_eV": 0.17}, "structure": {"cell": {"a": 7.2, "b": 8.835, "c": 4.846, "beta": 100.15}, "sites": [["Sr", "2a", 0, 0, 0], ["Hf", "2a", 0, 0.5949, 0], ["Ge", "4c", 0.2165, 0.2713, 0.4275], ["O", "2b", 0, 0.1935, 0.5], ["O", "4c", 0.1224, 0.7771, 0.2628], ["O", "4c", 0.1758, 0.439, 0.235], ["O", "4c", 0.2169, 0.6284, 0.7846]], "relaxed_in": "r²SCAN", "starting_structure": "a calculated one from the Open Quantum Materials Database"}, "ground_state": {"method": "r²SCAN", "program": "dft", "energy_above_hull_meV_per_atom": 10, "magnetic_order": "none"}, "run_times": {"this_property": ["r²SCAN single point with band energies (11 atoms, 64 k-points, bands at 113 k-points): 16 s on 4 vCPUs (AMD EPYC).", "r²SCAN single point with band energies, 4 runs (11 atoms, 64 k-points): from 11 s (bands at 135 k-points) to 19 s (bands at 289 k-points) on 16 vCPUs (AMD EPYC), summing to 61 s.", "BoltzTraP2, band interpolation and Boltzmann transport (11 atoms, 4 bands, 513 irreducible k-points): 7 s on 4 vCPUs (AMD EPYC).", "Together these used 18 vCPU-minutes."]}}